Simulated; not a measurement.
{"formula": "Au4Ga3", "space_group": "I4/mmm", "property": "surface energy and work function", "of": {"face": "(1 0 1)", "termination": "Au, with Ga at 0.48 Å, Au at 0.97 Å and Ga at 1.52 Å beneath it as cut"}, "method": {"name": "r²SCAN on a slab", "program": "dft", "known_error": "In our r²SCAN tests, work functions were 0.2 eV too low on average and up to 0.7 (37 faces of 16 crystals), and five elements' mean surface energies within 21% of measurement; compounds' are untested."}, "notes": ["The surface stress is rough: in our test on one face of a metal, it went from 0.8 to 1.9 N/m with the mesh and the thickness.", "The cut breaks 23.3 Au–Ga (2.74 to 2.88 Å), 14.6 Au–Au (2.69 to 2.98 Å) and 5.8 Ga–Ga (2.99 Å) bonds per nm², for the two new faces together.", "The slab is bare and stoichiometric. A learned potential (PET-OMat) chose its cut and starting positions, from which r²SCAN relaxed it, with its middle held. A reconstruction may have been missed, and no other thickness was tried.", "The values leave out spin–orbit coupling."], "caution": "Some of these results are doubtful; see the notes after them.", "values": {"surface_energy_J_per_m2": 0.76, "work_function_eV": 4.58, "tensile_surface_stress_averaged_over_directions_N_per_m": 1.8, "outer_atoms_move_out_from_slab_middle_A": {"Au": -1.04}}, "structure": {"cell": {"a": 3.611, "c": 18.641}, "sites": [["Au", "4e", 0, 0, 0.1541], ["Au", "4e", 0, 0, 0.4279], ["Ga", "2a", 0, 0, 0], ["Ga", "4e", 0, 0, 0.292]], "relaxed_in": "r²SCAN", "starting_structure": "a calculated one from the Alexandria database", "slab": {"atoms": 28, "thickness_A": 14.2, "surface_cell": {"a": 3.61, "b": 9.66, "gamma": 100.8}}}, "ground_state": {"method": "r²SCAN", "program": "dft", "energy_above_hull_meV_per_atom": 59, "magnetic_order": "none"}, "notes_on_the_results": {"notes": ["Relaxing moves Au atoms by up to 1.6 Å, so the values are of a face that has rearranged, and may no longer end as it was cut.", "Another cut of this face gives 0.67 J/m²."]}, "run_times": {"this_property": ["The learned potential PET-OMat, first guess at the structure, which DFT may not use (7 atoms): 8 s on 4 vCPUs (Intel Xeon).", "The learned potential PET-OMat, screening and relaxations of candidate slabs, 3 runs (at most 112 atoms): from 56 s (1 face) to 8.2 min (14 faces) on 16 vCPUs, summing to 11 min.", "r²SCAN relaxation in a fixed cell, 4 runs (cell with vacuum): from 26 s (14 atoms, 100 k-points, 6 steps) to 3.0 min (56 atoms, 20 k-points, 7 steps) on 16 vCPUs (Intel Xeon), summing to 6.0 min.", "r²SCAN single point, 4 runs: from 76 s (14 atoms, 912 k-points) to 3.4 min (56 atoms, 48 k-points, cell with vacuum) on 16 vCPUs (Intel Xeon), summing to 8.4 min.", "r²SCAN single point, 4 runs: from 51 s (14 atoms, 225 k-points, cell with vacuum) to 2.4 min (7 atoms, 1,716 k-points) on 4 vCPUs (Intel Xeon), summing to 6.8 min.", "Together these used 7.1 vCPU-hours.", "These runs were for 4 cuts of its faces together."]}}